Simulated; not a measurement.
{"material": "Cmcm Pd₃Te₂(110) on P-6m2 TaN(11-20)", "family": "joints between two conductors", "design": {"substrate": "TaN P-6m2", "film": "Pd3Te2", "fit": 1}, "method": "One abrupt interface between two stoichiometric slabs in vacuum, at 0 K, with the film strained to the substrate. Indices are on the axes of each space group's standard setting. Each crystal was relaxed beforehand in r²SCAN+rVV10 in VASP. The learned potential PET-MAD ranked its faces and endings, and with D3 chose the arrangement, and but for magnetic metals and some other magnets set the film's thinning and inner displacements and each slab's far face, which DFT holds as they are. r²SCAN+rVV10 in our DFT code (PAW, 480 eV, dipole correction) relaxed up to 6 Å on each side of the interface, and the same atoms of each slab alone, for up to three pairs of endings. The values are those of the pair with the highest work of separation less the cost of its two cuts, which is the potential's less what the bare slabs gain in DFT.", "check_against_measurements": {"summary": "The works were compared with published values for 30 pairs. The 6 pairs of solid elements, whose values rest on estimated surface energies, were 0.27 J/m² off (root mean square), but the 24 of a metal on a carbide, nitride or boride, mostly measured as liquid drops and then raised by 28% (the median by which the solid metals' calculated surface energies exceed their liquids' measured surface tensions), were 1.3 J/m² too high on average, and their differences hardly beat predicting none (1.15 against 1.26 J/m²). The work functions of 41 faces, nearly all of elements, were 0.31 eV off, and 0.11 eV too low on average. Works between other compounds, and the distance, are unchecked. About a fifth of the library was added after this comparison: most of its magnets, ordered alloys and semimetals, every crystal of over 24 atoms, and those with Pr, Nd or a noble gas.", "properties": {"work of separation": {"bar": "missed, with an error in a change of 1.18 J/m², against a bar of 0.45 and 1.44 for predicting no change", "least_change_taken_as_resolved": "1.45 J/m²"}, "contact potential": {"bar": "missed, with an error in a change of 0.41 eV, against a bar of 0.30 and 0.82 for predicting no change", "least_change_taken_as_resolved": "0.45 eV"}}}, "warnings": ["Nothing tests how far the two crystals would react in time, or whether this interface could be grown. Other faces, endings or oxygen contents can give very different values."], "caution": "Some of these results are doubtful; see the notes after them.", "substrate": {"formula": "TaN", "space_group": "P-6m2", "lattice_lengths_A": [2.931, 2.931, 2.881], "face": "(11-20)", "cells_in_the_ending": 1, "outer_planes_before_relaxing": "TaN, TaN at 1.5 Å, TaN at 2.9 Å", "on_the_relaxed_bare_face": "each element's outermost atom lies at a depth of 0.0 Å for Ta and 0.1 Å for N", "bare_work_function_eV": 4.69}, "film": {"formula": "Pd3Te2", "space_group": "Cmcm", "lattice_lengths_A": [3.875, 12.691, 7.969], "face": "(110)", "cells_in_the_ending": 1, "outer_planes_before_relaxing": "Pd₂Te, Pd₂ at 0.9 Å, Pd₂Te at 1.6 Å, Te₂ at 2.7 Å", "on_the_relaxed_bare_face": "each element's outermost atom lies at a depth of 0.0 Å for Te and 0.9 Å for Pd", "note": "The lattice lengths are the unstrained crystal's, and the bare levels the strained film's.", "bare_work_function_eV": 4.95}, "fit": "2 cells of Pd₃Te₂(110) on 7 of TaN(11-20), with [001] along [1-10-2], in 102.4 Å² and 192 atoms; the film is strained by +0.6% and −3.8% in the plane and +2.5% along its normal", "values": {"work_of_separation_J_per_m2": 2.97, "shortest_distance_across_A": 2.09, "contact_potential_eV": 0.26}, "standard_errors": {}, "definitions": {"work_of_separation_J_per_m2": "The energy to part the interface into two relaxed slabs, with the film still strained.", "shortest_distance_across_A": "The shortest distance between an atom of the substrate and one of the film.", "contact_potential_eV": "The film's work function less the substrate's, on the bare faces that join."}, "search": ["the learned potential PET-MAD, with D3's dispersion, relaxed 48 placings of 3 pairs of endings, and has a work of separation of 3.08 J/m² for this one", "TaN ends, before relaxing and in one cell of its face, in TaN, TaN at 1.5 Å, TaN at 2.9 Å", "Pd₃Te₂ ends, before relaxing and in one cell of its face, in Pd₂Te, Pd₂ at 0.9 Å, Pd₂Te at 1.6 Å, Te₂ at 2.7 Å"], "other_endings": ["in the same DFT with Pd₃Te₂ ending in Te, Pd₂Te at 1.2 Å, Pd₂ at 1.9 Å, Pd₂Te at 2.6 Å (the cut goes through a plane of Te₂, and leaves it partly filled, with Te), which ranks 0.59 J/m² behind: contact potential +0.19 eV and work of separation 2.32 J/m², with a bare work function of 4.88 eV for Pd₃Te₂ and Pd–N nearest across (its joined cell's furthest atom, of Pd, moved 2.28 Å; less sure, for a rearranged joined cell)", "in the same DFT with Pd₃Te₂ ending in Te₂, Pd₂Te at 1.2 Å, Pd₂ at 1.9 Å, Pd₂Te at 2.6 Å, which ranks 0.91 J/m² behind: contact potential −0.04 eV and work of separation 2.07 J/m², with a bare work function of 4.65 eV for Pd₃Te₂ and Pd–Ta nearest across (its joined cell's furthest atom, of Te, moved 1.91 Å; less sure, for a rearranged joined cell)"], "bonding": "shortest distance across 2.09 Å (Pd–N, the film's atom first); contacts within 1.17 times their covalent radii and 0.7 Å of both atoms' shortest: Pd–N 2.9 per nm² at 2.09–2.14 Å, Pd–Ta 15.6 per nm² at 2.63–3.32 Å, Te–Ta 3.9 per nm² at 2.75–3.34 Å", "structure": {"cell_A": [[-5.762, 5.076, 0.0], [-8.642, -10.152, 0.0], [0.0, 0.0, 40.32]], "symbols": "Ta N Ta N Ta N Ta N Ta N Ta N Ta N Ta N Ta N Ta N Ta N Ta N Ta N Ta N Ta N Ta N Ta N Ta N Ta N Ta N Ta N Ta N Ta N Ta N Ta N Ta N Ta N Ta N Ta N Ta N Ta N Ta N Ta N Ta N Ta N Ta N Ta N Ta N Ta N Ta N Ta N Ta N Ta N Ta N Ta N Ta N Ta N Ta N Ta N Ta N Ta N Ta N Ta N Ta N Ta N Ta N Te Te Te Pd Pd Pd Pd Pd Pd Te Te Te Te Pd Pd Pd Pd Pd Pd Te Te Te Te Pd Pd Pd Pd Pd Pd Te Te Te Te Pd Pd Pd Pd Pd Pd Te Te Te Te Pd Pd Pd Pd Pd Pd Te Te Te Te Pd Pd Pd Pd Pd Pd Te Te Te Te Pd Pd Pd Pd Pd Pd Te Te Te Te Pd Pd Pd Pd Pd Pd Te", "substrate_atoms": 112, "positions_from_the_learned_potential_A": [[-11.52, -2.67, 7.27], [-10.08, -4.14, 7.31], [-11.52, -5.07, 8.6], [-10.08, -1.69, 8.62], [-11.52, -2.54, 10.11], [-10.08, -4.23, 10.13], [-11.52, -5.08, 11.56], [-10.08, -1.68, 11.57], [-11.52, -2.54, 13.04], [-10.09, -4.23, 13.03], [-11.53, -5.08, 14.5], [-10.08, -1.7, 14.47], [-11.51, -2.55, 15.99], [-10.08, -4.26, 15.92], [-11.44, -5.19, 17.41], [-10.06, -1.65, 17.26], [-8.64, -2.67, 7.27], [-7.2, -4.14, 7.31], [-8.64, -5.07, 8.6], [-7.2, -1.69, 8.62], [-8.64, -2.54, 10.11], [-7.2, -4.23, 10.13], [-8.64, -5.08, 11.56], [-7.2, -1.68, 11.57], [-8.64, -2.54, 13.03], [-7.2, -4.23, 13.03], [-8.64, -5.09, 14.49], [-7.21, -1.69, 14.44], [-8.63, -2.54, 15.98], [-7.18, -4.25, 15.97], [-8.61, -5.18, 17.37], [-7.2, -1.64, 17.2], [-2.88, -2.67, 7.27], [-7.2, 0.94, 7.31], [-8.64, 0.01, 8.6], [-7.2, 3.38, 8.62], [-2.88, -2.54, 10.11], [-7.2, 0.84, 10.13], [-8.64, 0.0, 11.56], [-1.44, -1.68, 11.57], [-2.88, -2.53, 13.04], [-7.21, 0.86, 13.03], [-8.64, -0.0, 14.49], [-1.44, -1.69, 14.48], [-2.9, -2.54, 15.97], [-7.23, 0.84, 15.97], [-8.63, -0.13, 17.42], [-1.48, -1.6, 17.24], [-5.76, -2.67, 7.27], [-4.32, -4.14, 7.31], [-5.76, -5.07, 8.6], [-4.32, -1.69, 8.62], [-5.76, -2.54, 10.11], [-4.32, -4.23, 10.13], [-5.76, -5.08, 11.56], [-4.32, -1.68, 11.57], [-5.76, -2.54, 13.03], [-4.32, -4.22, 13.03], [-5.76, -5.09, 14.49], [-4.32, -1.69, 14.45], [-5.77, -2.53, 15.96], [-4.32, -4.24, 15.97], [-5.75, -5.16, 17.39], [-4.35, -1.6, 17.21], [-5.76, 2.41, 7.27], [-4.32, 0.94, 7.31], [-5.76, 0.01, 8.6], [-4.32, 3.38, 8.62], [-5.76, 2.54, 10.11], [-4.32, 0.84, 10.13], [-5.76, 0.0, 11.56], [-4.32, 3.39, 11.57], [-5.76, 2.54, 13.04], [-4.32, 0.86, 13.02], [-5.77, 0.0, 14.48], [-4.33, 3.38, 14.49], [-5.76, 2.53, 16.0], [-4.33, 0.83, 15.92], [-5.81, -0.13, 17.34], [-4.32, 3.42, 17.31], [-2.88, 2.41, 7.27], [-1.44, 0.94, 7.31], [-2.88, 0.01, 8.6], [-10.08, -6.77, 8.62], [-11.52, -7.61, 10.11], [-1.44, 0.84, 10.13], [-2.88, 0.0, 11.56], [-10.08, -6.76, 11.57], [-11.52, -7.61, 13.04], [-1.44, 0.85, 13.04], [-2.88, 0.0, 14.49], [-10.08, -6.78, 14.47], [-11.52, -7.61, 15.99], [-1.44, 0.83, 16.03], [-2.94, -0.09, 17.39], [-10.08, -6.69, 17.22], [-8.64, -7.74, 7.27], [-12.96, -4.14, 7.31], [-8.64, -10.14, 8.6], [-7.2, -6.77, 8.62], [-8.64, -7.61, 10.11], [-12.96, -4.23, 10.13], [-14.4, -5.08, 11.56], [-7.2, -6.76, 11.57], [-8.64, -7.62, 13.05], [-12.97, -4.23, 13.05], [-5.76, 5.07, 14.53], [-7.2, -6.78, 14.48], [-8.64, -7.62, 16.01], [-12.97, -4.26, 16.05], [-5.77, 4.93, 17.52], [-7.16, -6.7, 17.28], [-5.73, -2.8, 33.05], [-8.79, -0.1, 33.04], [-5.09, 1.08, 32.55], [-7.53, 1.88, 31.78], [-3.96, -1.28, 31.8], [-6.74, -0.85, 31.52], [-4.4, -4.02, 31.08], [-9.37, -1.79, 30.94], [-7.28, -3.63, 30.95], [-1.76, -0.93, 30.4], [-5.28, -2.06, 29.36], [-8.11, 0.42, 29.36], [-8.66, -3.16, 28.56], [-6.87, 2.71, 28.14], [-3.24, -0.54, 28.13], [-6.03, -0.02, 27.65], [-3.71, -3.25, 27.38], [-8.62, -0.93, 26.89], [-6.49, -2.75, 26.89], [-5.39, -5.18, 26.59], [-4.5, -1.2, 25.61], [-7.38, 1.34, 25.61], [-7.93, -2.3, 24.64], [-10.46, -1.47, 24.33], [-6.83, -4.73, 24.33], [-5.33, 0.88, 23.77], [-2.95, -2.45, 23.53], [-7.9, -0.17, 23.0], [-5.75, -1.94, 23.15], [-4.64, -4.4, 22.76], [-3.77, -0.39, 22.02], [-6.79, 2.13, 21.72], [-7.15, -1.93, 20.78], [-9.6, -0.93, 20.59], [-7.23, -4.31, 19.57], [-4.75, 1.88, 18.82], [-1.83, -2.13, 19.24], [-7.11, 0.39, 19.65], [-4.62, -0.95, 19.63], [-4.34, -3.75, 19.38], [-10.06, -7.88, 33.05], [-13.11, -5.18, 33.04], [-9.41, -4.0, 32.55], [-11.85, -3.2, 31.78], [-8.28, -6.35, 31.8], [-11.06, -5.93, 31.52], [-8.73, -9.1, 31.08], [-5.05, 3.29, 30.94], [-2.95, 1.44, 30.95], [-6.08, -6.01, 30.4], [-9.6, -7.13, 29.36], [-12.43, -4.65, 29.36], [-4.33, 1.91, 28.56], [-11.19, -2.37, 28.14], [-7.56, -5.62, 28.13], [-10.35, -5.09, 27.65], [-8.03, -8.32, 27.38], [-12.94, -6.01, 26.89], [-10.81, -7.83, 26.89], [-1.07, -0.1, 26.59], [-8.82, -6.27, 25.61], [-11.7, -3.74, 25.61], [-3.61, 2.78, 24.64], [-6.14, 3.6, 24.33], [-2.51, 0.35, 24.33], [-9.65, -4.2, 23.8], [-7.29, -7.45, 23.52], [-12.3, -5.16, 23.08], [-10.13, -6.88, 22.99], [-9.02, -9.37, 22.8], [-8.07, -5.38, 21.97], [-11.03, -2.89, 21.75], [-11.8, -7.02, 20.77], [-5.65, 4.3, 20.69], [-2.31, 0.57, 19.85], [-9.79, -3.17, 18.75], [-6.37, -6.88, 19.49], [-12.09, -4.52, 19.82], [-9.62, -5.75, 19.83], [-8.66, -8.38, 19.47]], "relaxed_positions_A": [[-11.52, -2.67, 7.27], [-10.08, -4.14, 7.31], [-11.52, -5.07, 8.6], [-10.08, -1.69, 8.62], [-11.52, -2.54, 10.11], [-10.08, -4.23, 10.13], [-11.52, -5.08, 11.56], [-10.08, -1.68, 11.57], [-11.52, -2.54, 13.04], [-10.09, -4.22, 13.03], [-11.52, -5.08, 14.5], [-10.08, -1.7, 14.49], [-11.52, -2.52, 16.0], [-10.09, -4.24, 15.92], [-11.46, -5.12, 17.44], [-10.07, -1.56, 17.25], [-8.64, -2.67, 7.27], [-7.2, -4.14, 7.31], [-8.64, -5.07, 8.6], [-7.2, -1.69, 8.62], [-8.64, -2.54, 10.11], [-7.2, -4.23, 10.13], [-8.64, -5.08, 11.56], [-7.2, -1.68, 11.57], [-8.64, -2.54, 13.04], [-7.2, -4.22, 13.03], [-8.64, -5.08, 14.48], [-7.21, -1.7, 14.48], [-8.64, -2.52, 16.01], [-7.2, -4.22, 15.97], [-8.65, -5.15, 17.38], [-7.2, -1.58, 17.21], [-2.88, -2.67, 7.27], [-7.2, 0.94, 7.31], [-8.64, 0.01, 8.6], [-7.2, 3.38, 8.62], [-2.88, -2.54, 10.11], [-7.2, 0.84, 10.13], [-8.64, 0.0, 11.56], [-1.44, -1.68, 11.57], [-2.88, -2.53, 13.04], [-7.21, 0.86, 13.03], [-8.65, 0.01, 14.5], [-1.44, -1.69, 14.5], [-2.9, -2.52, 15.99], [-7.22, 0.87, 15.99], [-8.63, -0.06, 17.46], [-1.48, -1.55, 17.24], [-5.76, -2.67, 7.27], [-4.32, -4.14, 7.31], [-5.76, -5.07, 8.6], [-4.32, -1.69, 8.62], [-5.76, -2.54, 10.11], [-4.32, -4.23, 10.13], [-5.76, -5.08, 11.56], [-4.32, -1.68, 11.57], [-5.76, -2.54, 13.04], [-4.32, -4.22, 13.03], [-5.76, -5.08, 14.5], [-4.32, -1.69, 14.48], [-5.78, -2.52, 15.99], [-4.31, -4.21, 15.99], [-5.79, -5.14, 17.41], [-4.35, -1.54, 17.21], [-5.76, 2.41, 7.27], [-4.32, 0.94, 7.31], [-5.76, 0.01, 8.6], [-4.32, 3.38, 8.62], [-5.76, 2.54, 10.11], [-4.32, 0.84, 10.13], [-5.76, 0.0, 11.56], [-4.32, 3.39, 11.57], [-5.76, 2.55, 13.04], [-4.32, 0.86, 13.02], [-5.77, 0.01, 14.48], [-4.33, 3.38, 14.5], [-5.76, 2.55, 16.0], [-4.33, 0.86, 15.92], [-5.79, -0.09, 17.37], [-4.31, 3.48, 17.29], [-2.88, 2.41, 7.27], [-1.44, 0.94, 7.31], [-2.88, 0.01, 8.6], [-10.08, -6.77, 8.62], [-11.52, -7.61, 10.11], [-1.44, 0.84, 10.13], [-2.88, 0.0, 11.56], [-10.08, -6.76, 11.57], [-11.52, -7.61, 13.04], [-1.44, 0.85, 13.04], [-2.88, 0.01, 14.49], [-10.08, -6.78, 14.49], [-11.52, -7.59, 16.0], [-1.44, 0.87, 16.02], [-2.94, -0.04, 17.4], [-10.11, -6.66, 17.22], [-8.64, -7.74, 7.27], [-12.96, -4.14, 7.31], [-8.64, -10.14, 8.6], [-7.2, -6.77, 8.62], [-8.64, -7.61, 10.11], [-12.96, -4.23, 10.13], [-14.4, -5.08, 11.56], [-7.2, -6.76, 11.57], [-8.64, -7.62, 13.04], [-12.97, -4.23, 13.04], [-5.76, 5.08, 14.53], [-7.21, -6.78, 14.49], [-8.64, -7.6, 16.02], [-12.96, -4.22, 16.04], [-5.76, 4.96, 17.49], [-7.18, -6.66, 17.22], [-5.6, -2.76, 33.05], [-8.65, -0.06, 33.04], [-4.95, 1.12, 32.55], [-7.4, 1.92, 31.77], [-3.82, -1.23, 31.8], [-6.6, -0.81, 31.52], [-4.27, -3.98, 31.08], [-9.24, -1.74, 30.94], [-7.14, -3.59, 30.95], [-1.63, -0.89, 30.4], [-5.15, -2.01, 29.35], [-7.98, 0.47, 29.35], [-8.52, -3.12, 28.56], [-6.74, 2.75, 28.14], [-3.11, -0.5, 28.13], [-5.9, 0.03, 27.65], [-3.58, -3.2, 27.38], [-8.48, -0.89, 26.89], [-6.36, -2.71, 26.88], [-5.25, -5.14, 26.58], [-4.37, -1.16, 25.61], [-7.25, 1.38, 25.61], [-7.8, -2.25, 24.63], [-10.33, -1.43, 24.33], [-6.69, -4.68, 24.33], [-5.24, 0.93, 23.8], [-2.85, -2.38, 23.58], [-7.81, -0.13, 22.95], [-5.63, -1.89, 23.12], [-4.54, -4.34, 22.77], [-3.68, -0.32, 22.05], [-6.75, 2.16, 21.76], [-7.17, -1.88, 20.88], [-9.56, -0.8, 20.56], [-7.3, -4.13, 19.49], [-4.69, 1.96, 18.74], [-1.88, -2.22, 19.17], [-7.0, 0.38, 19.68], [-4.49, -0.82, 19.61], [-4.41, -3.63, 19.35], [-9.92, -7.83, 33.05], [-12.97, -5.13, 33.04], [-9.28, -3.96, 32.55], [-11.72, -3.15, 31.77], [-8.14, -6.31, 31.8], [-10.93, -5.89, 31.52], [-8.59, -9.05, 31.08], [-4.91, 3.33, 30.94], [-2.82, 1.49, 30.95], [-5.95, -5.96, 30.4], [-9.47, -7.09, 29.35], [-12.3, -4.61, 29.35], [-4.2, 1.96, 28.56], [-11.06, -2.32, 28.14], [-7.43, -5.58, 28.13], [-10.22, -5.05, 27.65], [-7.9, -8.28, 27.38], [-12.81, -5.96, 26.89], [-10.68, -7.78, 26.88], [-0.93, -0.06, 26.58], [-8.69, -6.23, 25.61], [-11.57, -3.7, 25.61], [-3.47, 2.82, 24.63], [-6.01, 3.65, 24.33], [-2.37, 0.39, 24.33], [-9.5, -4.23, 23.82], [-7.2, -7.46, 23.59], [-12.18, -5.15, 22.94], [-10.02, -6.89, 22.84], [-8.92, -9.38, 22.71], [-7.9, -5.41, 21.95], [-10.88, -2.89, 21.87], [-11.78, -6.91, 20.73], [-5.66, 4.23, 20.52], [-2.15, 0.63, 19.84], [-9.9, -3.06, 18.69], [-6.38, -6.64, 19.86], [-12.17, -4.37, 19.86], [-9.64, -5.54, 19.87], [-8.61, -8.19, 19.3]], "largest_force_eV_per_A": 0.071}, "notes_on_the_results": {"warnings": ["The joined cell has rearranged, moving an atom of Pd in Pd₃Te₂ by 1.8 Å, and another search could end elsewhere."]}, "run_times": ["structure search with the learned potential PET-MAD and D3 (192 atoms): 495 s on 16 vCPUs (AMD EPYC).", "r²SCAN+rVV10 relaxation of a slab in our DFT code, 8 runs (80 to 192 atoms): 146 to 3,813 s each on 16 vCPUs (AMD EPYC, Intel Xeon).", "r²SCAN+rVV10 single point of a slab in our DFT code, 3 runs (192 atoms): 410 to 524 s each on 60 vCPUs (Intel Xeon).", "r²SCAN+rVV10 single point of a slab in our DFT code, 4 runs (80 to 112 atoms): 91 to 511 s each on 16 vCPUs (AMD EPYC, Intel Xeon)."]}